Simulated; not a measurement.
{"formula": "NaLi2PO4", "space_group": "Pnma", "property": "refractive index and optical absorption", "method": {"name": "r²SCAN by independent particles, moved to HSE06's gap, without excitons, local fields, phonons or spin–orbit coupling", "program": "dft", "known_error": "In our tests on 54 crystals with direct gaps over 1.2 eV, it missed the refractive index measured below the gap by 3% on average, while Abbe numbers were about a quarter too high, and absorption near the edge was often only half the measured."}, "notes": ["The onsets share the error of HSE06's gap. In our tests on 19 crystals other than halides to which it gave over 6 eV, HSE06 missed the measured gap, mostly an edge of absorption, by 0.65 eV on average, and was usually too narrow.", "The remaining notes are on the crystal's structure and ground state.", "The gap in r²SCAN is typically 20 to 30% too narrow, by our tests."], "structure": {"cell": {"a": 9.944, "b": 6.867, "c": 4.899}, "sites": [["Na", "4c", 0.1122, 0.25, 0.2389], ["Li", "8d", 0.1558, 0.0004, 0.7092], ["P", "4c", 0.4027, 0.25, 0.7023], ["O", "4c", 0.0562, 0.25, 0.7428], ["O", "4c", 0.3804, 0.25, 0.3888], ["O", "8d", 0.1618, 0.5657, 0.3251]], "relaxed_in": "r²SCAN", "starting_structure": "a measured one from the Crystallography Open Database"}, "values": {"refractive_index_at_long_wavelengths": 1.54, "electronic_permittivity": 2.38, "refractive_index_at_589_nm": 1.55, "birefringence_at_long_wavelengths": 0.004, "birefringence_at_589_nm": 0.004, "abbe_number": 82, "onset_of_direct_absorption_at_1_per_μm_eV": 8.28, "onset_above_band_gap_eV": 1.03, "onset_of_direct_absorption_at_10_per_μm_eV": 8.73, "direct_absorption_at_589_nm_per_μm": 0, "efficiency_of_an_ideal_solar_cell_0.5_μm_thick_by_direct_absorption_percent": 0.0}, "measured": ["Measured: refractive index 1.533 (nalipoite, single crystal, at 589 nm, least principal value).", "Measured: refractive index 1.541 (nalipoite, single crystal, at 589 nm, greatest principal value)."], "ground_state": {"method": "r²SCAN", "program": "dft", "energy_above_hull_meV_per_atom": 0, "magnetic_order": "none"}, "notes_on_the_results": {"notes": ["Every transition is moved up by 1.13 eV, which makes the least direct gap 7.25 eV, as in HSE06. That is also its band gap.", "The transition across r²SCAN's least direct gap, at Γ, is forbidden or nearly so: its Kane energy 2|p|²/m is under 0.01 eV. The first transition at that point whose mean Kane energy is 1 eV or more lies 1.09 eV higher.", "Direct absorption that is under 1 per μm, but can still matter in a thick piece, begins at the least direct gap of 7.25 eV.", "Some polarisation reaches 1 per μm at 8.20 eV, and at 8.31 eV all of them do, a spread of 0.11 eV. By axis, it is first reached at 8.20 eV along a, 8.28 eV along b and 8.31 eV along c.", "Up to 14 eV, the mean ε₂, smoothed, has peaks of 3.0 at 11.4 eV and 3.1 at 13.3 eV."]}, "run_times": {"this_property": ["HSE06 single point with band energies (32 atoms, 16 k-points, bands at 4 k-points): 25 s on 16 vCPUs (AMD EPYC).", "r²SCAN single point with independent-particle optics, 2 runs (32 atoms, 48 k-points): 26 s (1 k-point for the optics, 58 empty bands) and 9.0 min (85 empty bands) on 4 vCPUs (AMD EPYC).", "Together these used 44 vCPU-minutes."]}}